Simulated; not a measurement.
{"fragment": "CH3CH(CH3)CH2CH(CH3)CH3", "formula": "C7H16", "face": "Ru(10-11)", "about": "Part of a network of reactions for the thermal atomic layer deposition of Ru on itself. The slab was cut from the crystal at rev-vdW-DF2's lattice (a = 2.711, c = 4.276 Å), and is 6.5 Å thick, with its lowest 50% of atoms held. In rev-vdW-DF2 its surface energy is 10% above that of the lowest face that was tried, (0001). In rev-vdW-DF2's tests of this slab with Cl, CO and an adatom, a finer k-mesh than the energies' moved an energy of adsorption by up to 0.02 eV (1.0%), a wider cell (where the site was the same) by 0.008 eV (0.4%), and more held layers by 0.09 eV (4.8%), where the percentages are of those energies' mean size.", "method": "Plane-wave PAW DFT. rev-vdW-DF2 made the structures and vibrations, from starts that learned potentials proposed, and r²SCAN+rVV10, optB88-vdW and RPBE are single points on those structures. optB88-vdW is close kin to rev-vdW-DF2, so their agreement shows little, and RPBE has no dispersion, so it binds large fragments too weakly. A star marks what is adsorbed. Each fragment is alone in its cell on a clean face, where a film that grows is crowded and rough. Energies are electronic, with no zero-point energy unless they say so. The slab is Ru56, with its lowest 28 atoms held, in a cell of 0.93 nm² by 25 Å, with a dipole correction. Its k-mesh is 2×2 shifted for structures and 3×3 for energies, which are extrapolated from a Gaussian smearing of 0.2 eV. Each energy had a search for lower electronic states. rev-vdW-DF2's also tested for a magnet, and the other methods have spin only where it found one. Free molecules and solids were relaxed in rev-vdW-DF2 too, in cells and meshes of their own, and each method has one cutoff for them and the slab. Atoms count as bonded within 1.22 times the sum of their covalent radii plus 0.1 Å, and hollows of different stacking aren't told apart. Wavenumbers are with the slab held still, so by the reduced mass the stretch of a bond to one of its atoms is too low, by up to about half where that atom is much the lighter.", "search": "The learned potential PET-MAD relaxed 112 starts, which were made by docking it at random sites. It then tried 96 changes to the lowest. Another learned potential relaxed 144 more starts. DFT relaxed 5 of the proposed structures.", "known_errors": ["Against 9 binding energies of H, O and small molecules on Ru, Rh and Ir, derived from measurements, the mean absolute error was 0.33 eV (29% of the mean size) in rev-vdW-DF2, 0.49 (43%) in r²SCAN+rVV10, 0.33 (29%) in optB88-vdW and 0.29 (25%) in RPBE. In rev-vdW-DF2, all of them were too strong. RPBE's error is mostly that of NH₃ and two alkanes, which it binds too weakly or not at all. In rev-vdW-DF2, 7 differences between them of over 0.2 eV (0.61 on average) were 25% off, and 100% had the right sign. So rev-vdW-DF2 missed our pass mark (0.2 eV and 25%, with differences under 50% off and 85% right in sign). Trends between faces are barely tested. No measured case had a halogen, a precursor or a large ligand, or was on Mo or a compound.", "A random 75 early fragments were searched again, about three times as hard and from another seed. In rev-vdW-DF2 that found a state over 0.1 eV lower (3% of a mean formation energy) in 6 of them, by at most 0.8 eV. The larger ones among them had had about 50 to 65 starts on PET-MAD, where later ones have 112."], "adsorption_energy_eV": {"reaction": "CH3CH(CH3)CH2CH(CH3)CH3(g) → CH3CH(CH3)CH2CH(CH3)CH3*", "rev-vdW-DF2": -0.8, "r²SCAN+rVV10": -1.06, "optB88-vdW": -0.9, "RPBE": 0.44, "range": "1.50 eV, 188% of their mean size (0.26 eV without RPBE)", "signs": "differ, but only by RPBE's"}, "formation_energy_eV": {"reaction": "7 CH4(g) → CH3CH(CH3)CH2CH(CH3)CH3* + 6 H2(g)", "rev-vdW-DF2": 2.95, "r²SCAN+rVV10": 3.19, "optB88-vdW": 2.85, "RPBE": 5.26, "range": "2.41 eV, 68% of their mean size (0.34 eV without RPBE)", "signs": "agree"}, "desorption": {"about": "Whole, by detailed balance with an ideal gas, assuming that every collision sticks with no barrier, on 15 sites a nm². It may react sooner. The adsorbate's atoms vibrate harmonically on a rigid slab, with imaginary modes and those under 50 cm⁻¹ raised to that, which understates the entropy of what is loosely bound.", "°C": [200, 300, 400], "rev-vdW-DF2_zero_point_change_on_adsorbing_eV": -0.05, "free_energy_of_adsorption_at_10_Pa_eV": {"rev-vdW-DF2": [0.43, 0.68, 0.94], "r²SCAN+rVV10": [0.16, 0.42, 0.67], "optB88-vdW": [0.32, 0.58, 0.83]}, "log10_rate_constant_per_s": {"rev-vdW-DF2": [8.4, 9.9, 10.8], "r²SCAN+rVV10": [5.6, 7.5, 8.9], "optB88-vdW": [7.4, 9.0, 10.1], "range": [2.8, 2.4, 1.9]}, "unbound_at_this_structure_or_too_weakly_bound_for_a_rate_in": ["RPBE"]}, "in_rev-vdW-DF2": {"bonded": "no bond to the slab", "bonds_to_the_slab_Å": "none, and the nearest contact is 2.10 Å", "own_bonds_Å": {"C1–C5": 1.53, "C5–C7": 1.53, "C5–C11": 1.54, "C11–C14": 1.54, "C14–C16": 1.53, "C14–C20": 1.53}, "bader_charge_e": 0.02, "bader_charges_e": {"C1": 0.02, "C5": 0.08, "C7": -0.01, "C11": 0.01, "C14": 0.08, "C16": 0.01, "C20": -0.0}, "work_function_eV": {"clean": 5.2, "with_it": 4.1}, "largest_move_of_a_slab_atom_Å": 0.03, "wavenumbers_cm-1": "32 40 45 64 83 92 105 138 192 234 246 302 309 322 353 396 420 462 471 791 820 879 898 909 914 933 940 965 1010 1052 1128 1138 1156 1161 1186 1247 1273 1289 1292 1302 1308 1329 1358 1363 1388 1412 1417 1419 1423 1441 1446 1448 1453 2552 2618 2637 2898 2914 2915 2932 2937 2956 2964 2983 2998 3005 3008 3011 3013", "poses_and_their_eV_above_it_on_the_structures_mesh": [["no bond to the slab", 0.0], ["no bond to the slab", 0.02]], "structure_Å": "C1 0.00 0.00 5.17; H2 -1.10 -0.09 5.12; H3 0.38 -0.80 5.81; H4 0.24 0.96 5.65; C5 0.60 -0.06 3.76; H6 1.70 -0.02 3.84; C7 0.15 1.16 2.95; H8 0.39 2.10 3.46; H9 0.74 1.19 1.99; H10 -0.93 1.14 2.75; C11 0.22 -1.37 3.04; H12 -0.88 -1.39 2.89; H13 0.71 -1.34 2.02; C14 0.67 -2.67 3.71; H15 0.21 -2.70 4.72; C16 2.19 -2.76 3.86; H17 2.59 -1.96 4.49; H18 2.67 -2.68 2.87; H19 2.48 -3.73 4.30; C20 0.13 -3.90 2.97; H21 -0.95 -3.83 2.76; H22 0.70 -4.00 2.00; H23 0.33 -4.83 3.50"}, "run_times": ["a search for a fragment's poses with the learned potential PET-MAD (79 atoms): 960 s on 16 vCPUs (Intel Xeon).", "relaxations with a learned potential, and not DFT (79 atoms): 34 s on one shared H100.", "rev-vdW-DF2 relaxation of a slab, 6 runs (56 to 79 atoms): 27 to 404 s each on 16 vCPUs (AMD EPYC, Intel Xeon).", "rev-vdW-DF2 single point on a slab, with a search for lower electronic states, 3 runs (56 to 79 atoms): 19 to 386 s each on 16 vCPUs (AMD EPYC).", "r²SCAN+rVV10 single point on a slab, with a search for lower electronic states, 2 runs (56 to 79 atoms): 107 to 195 s each on 16 vCPUs (AMD EPYC).", "optB88-vdW single point on a slab, with a search for lower electronic states, 2 runs (56 to 79 atoms): 68 to 73 s each on 16 vCPUs (Intel Xeon).", "RPBE single point on a slab, with a search for lower electronic states, 2 runs (56 to 79 atoms): 29 to 45 s each on 16 vCPUs (AMD EPYC).", "rev-vdW-DF2 force constants of an adsorbate by finite differences in the DFT code, 4 runs (79 atoms): 398 to 1,179 s each on 16 vCPUs (AMD EPYC, Intel Xeon)."]}